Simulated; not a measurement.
{"formula": "C12H6Br4", "space_group": "C2/c", "property": "relaxed structure and formation energy", "method": {"name": "r²SCAN+rVV10", "program": "dft", "known_error": "On molecular and organic crystals with hydrogen in our tests, none with a Hubbard U, it put 14 formation energies 0.1 eV per atom below their measured enthalpies, and made volumes 5% too small, on average. Its competing phases and elements may have used any of our builds. Put on one zero, their energies agreed within 0.13 meV per atom in nine of ten, but about one magnetic run in fifty ended in another state."}, "notes": ["A learned potential took the relaxation's first steps, and DFT finished it. No distortion of lower symmetry was looked for, except any that an order of spins or orbitals brings, so the crystal may be unstable against one.", "The hull is built from a list of measured and predicted phases of these elements, in the same method. Most of those were relaxed by a learned potential and then loosely by DFT, which in a few left the potential's cell as it was.", "The formation energy leaves out zero-point energy, which matters with so much hydrogen.", "The cohesive energy is relative to free atoms, and not to free molecules.", "An organic compound can lie far above the hull and still keep, since its bonds change only over high barriers.", "The groups are judged by their atoms' distances, and leave out bonds to metals.", "A label such as C1 counts that element's sites, in the structure's order.", "The formation energy is relative to graphite, H₂ molecules and solid Br₂.", "Our list of phases has no other structure of this formula, so none was compared.", "In a crystal of molecules, the gap in r²SCAN+rVV10 was typically 35 to 45% narrower than by G₀W₀ in our tests."], "structure": {"cell": {"a": 16.639, "b": 7.196, "c": 11.096, "beta": 110.9}, "sites": [["C", "8f", 0.0073, 0.2175, 0.3195], ["C", "8f", 0.0339, 0.2274, 0.584], ["C", "8f", 0.0449, 0.2753, 0.008], ["C", "8f", 0.059, 0.2722, 0.1387], ["C", "8f", 0.0871, 0.1666, 0.4101], ["C", "8f", 0.0987, 0.1738, 0.5399], ["H", "8f", 0.0451, 0.232, 0.6861], ["H", "8f", 0.1206, 0.3138, 0.2081], ["H", "8f", 0.1389, 0.1209, 0.3796], ["Br", "8f", 0.1366, 0.3448, 0.9538], ["Br", "8f", 0.2065, 0.1065, 0.6649]], "relaxed_in": "r²SCAN+rVV10", "before_relaxation": {"source": "a measured one from the Crystallography Open Database", "space_group": "C2/c", "cell": {"a": 16.691, "b": 7.314, "c": 11.161, "beta": 111.11}, "sites": [["C", "8f", 0.0069, 0.2177, 0.3189], ["C", "8f", 0.0342, 0.2262, 0.583], ["C", "8f", 0.044, 0.2752, 0.0086], ["C", "8f", 0.0581, 0.2728, 0.1385], ["C", "8f", 0.0871, 0.1668, 0.41], ["C", "8f", 0.099, 0.1723, 0.5399], ["H", "8f", 0.0432, 0.2294, 0.672], ["H", "8f", 0.1123, 0.3089, 0.1989], ["H", "8f", 0.1324, 0.1292, 0.383], ["Br", "8f", 0.1352, 0.3454, 0.9549], ["Br", "8f", 0.2063, 0.1045, 0.6637]]}}, "values": {"formation_energy_eV_per_atom": 0.065, "energy_above_hull_meV_per_atom": 190, "cohesive_energy_eV_per_atom": 5.05, "band_gap_eV": 3.28, "gap_is_direct": true, "least_direct_gap_eV": 3.28, "density_g_per_cm3": 2.51, "volume_Å3_per_atom": 14.1, "magnetic_order": "none", "covalent_groups_of_non_metals_per_formula_unit": {"C12H6Br4": 1}, "dimensions_of_bonding": 0, "is_polar": false, "nearest_neighbours_Å": {"C–H": 1.08, "C–C": 1.38, "C–Br": 1.9}, "neighbours": {"C1": "3 C (2 at 1.40 and 1 at 1.47 Å)", "C2, C4 and C5": "1 H at 1.08 Å and 2 C at 1.38 to 1.40 Å (C–C–C 117 to 120°)", "C3 and C6": "2 C at 1.38 to 1.39 Å (122 to 123° apart) and 1 Br at 1.90 Å", "H1, H2 and H3": "1 C at 1.08 Å", "Br1 and Br2": "1 C at 1.90 Å"}, "lowest_mixture_of_other_formulas": [{"formula": "C", "share_of_atoms": 0.523}, {"formula": "HBr", "space_group": "Cmc2_1", "share_of_atoms": 0.364, "formation_energy_eV_per_atom": -0.264, "structure_is_from": "the Materials Project"}, {"formula": "CH4", "space_group": "I-43m", "share_of_atoms": 0.114, "formation_energy_eV_per_atom": -0.258, "structure_is_from": "the Materials Project"}], "energy_above_that_mixture_meV_per_atom": 190}, "measured": ["Measured at 110 K: a = 16.691 Å, b = 7.314 Å, c = 11.161 Å and β = 111.11° (Lu et al., Chemistry of Materials, 2014; COD 4002036). The relaxed volume is 2.4% smaller. In the measured cell, the relaxed fractional coordinates put every atom but H within 0.03 Å of its measured place, and every H within 0.15 Å. A measured place of H is often rough, above all where it was found with X-rays, which hardly see H and put it too near the atom that it is bonded to.", "Measured: volume 14.44 Å³/atom (110 K, diffraction)."], "notes_on_the_results": {"notes": ["The strongest bonds, judged by their lengths, form separate C₁₂H₆Br₄ groups, and the shortest contact between those is H–H at 2.40 Å. Between atoms other than H it is C–C at 3.34 Å.", "No moments survive from a start with parallel spins.", "The band gap is direct, at the zone-boundary point k = (0.5, 0.5, 0). The conduction bands are as low at a point near k = (0, 0.54, 0), to within 0.01 eV. Here k is in the reciprocal axes of the conventional cell."]}, "run_times": {"relaxation_and_ground_state": ["The learned potential PET-MAD, first guess at the structure, which DFT may not use (44 atoms): 22 s on 4 vCPUs (AMD EPYC).", "r²SCAN+rVV10 single point (44 atoms, 15 k-points, spin-polarised): 11 s on 16 vCPUs (Intel Xeon).", "r²SCAN+rVV10 relaxation, 3 runs (44 atoms): from 13 s (15 k-points, 9 steps) to 28 s (72 k-points, 2 steps) on 16 vCPUs (Intel Xeon), summing to 58 s.", "r²SCAN+rVV10 single point with band energies, 2 runs (44 atoms, 20 k-points): 18 s (bands at 37 k-points) and 23 s (bands at 54 k-points) on 16 vCPUs (Intel Xeon).", "Together these used 31 vCPU-minutes."]}}